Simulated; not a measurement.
{"step": "CCHCHCHC* → CHCHCHC* + C*", "face": "Ir(111)", "about": "Part of a network of reactions for the thermal atomic layer deposition of Ir on itself. The slab was cut from the crystal at rev-vdW-DF2's lattice (a = 3.859 Å), and is 11.1 Å thick, with its lowest 67% of atoms held. In rev-vdW-DF2's tests of this slab with Cl, CO and an adatom, a finer k-mesh than the energies' moved an energy of adsorption by up to 0.02 eV (1.0%), a wider cell (where the site was the same) by 0.05 eV (2.3%), and more held layers by 0.06 eV (2.9%), where the percentages are of those energies' mean size.", "method": "Plane-wave PAW DFT in our DFT code. rev-vdW-DF2 made the structures and vibrations, from starts that learned potentials proposed, and r²SCAN+rVV10, optB88-vdW and RPBE are single points on those structures. optB88-vdW is close kin to rev-vdW-DF2, so their agreement shows little, and RPBE has no dispersion, so it binds large fragments too weakly. A star marks what is adsorbed. Each fragment is alone in its cell on a clean face, where a film that grows is crowded and rough. Energies are electronic, with no zero-point energy unless they say so. The slab is Ir96, with its lowest 64 atoms held, in a cell of 1.03 nm² by 27.5 Å, with a dipole correction. Its k-mesh is 2×2 shifted for structures and 3×3 shifted for energies, which are extrapolated from a Gaussian smearing of 0.2 eV. Each energy had a search for lower electronic states. rev-vdW-DF2's also tested for a magnet, and the other methods have spin only where it found one. Wavenumbers are with the slab held still, so by the reduced mass the stretch of a bond to one of its atoms is too low, by up to about half where that atom is much the lighter. Reactants and products are each at their lowest found, and apart, from runs that aren't among those timed here. Atoms count as bonded within 1.22 times the sum of their covalent radii plus 0.1 Å, and hollows of different stacking aren't told apart.", "search": "The learned potential PET-MAD began 18 scans and 40 guesses with the bonds half made, and refined the lowest, which it also tried at 24 other places. Another learned potential climbed from 32 copies of the lowest tops. DFT tried 2 of the lowest paths, and a lower one may exist. Moves between sites and conformers are taken to be faster than the step. One calculator jumped between all these structures, which is the likely cause of any warning on its trajectory's energy.", "known_errors": ["Against 15 barriers of small molecules on Ru, Rh, Ir and NiAl, derived from measurements (three are those of functionals that match molecular beams, one of them RPBE), the mean absolute error was 0.41 eV (46% of the mean size) in rev-vdW-DF2, 0.50 (55%) in r²SCAN+rVV10, 0.35 (39%) in optB88-vdW and 0.16 (18%) in RPBE. On average rev-vdW-DF2 put the 7 from the gas 0.56 eV (77%) too low, the 5 splittings on the surface 0.29 eV (31%) too low and the 3 recombinations 0.28 eV (22%) too high. In rev-vdW-DF2, 29 differences between them of over 0.2 eV (0.87 on average) were 58% off, and 86% had the right sign. So rev-vdW-DF2 missed our pass mark (0.2 eV and 25%, with differences under 50% off and 85% right in sign). RPBE met it. Trends between faces are barely tested. No measured case had a halogen, a precursor or a large ligand, or was on Mo or a silicide.", "A random 162 steps were searched again on PET-MAD alone, about three times as hard and from another seed. In rev-vdW-DF2 its top was over 0.1 eV lower (about 14% of a typical barrier) in 24, and that much higher in 11. Only 10 of the lower ones were converged saddles that lead to the products, and those were at most 0.5 eV lower.", "As a test of the program alone, VASP made r²SCAN+rVV10 single points on the same structures for 1099 steps of smaller fragments without spin. Its barriers differed from our DFT code's by a mean 0.004 eV (0.6% of their mean size), and by at most 0.03."], "outcome": "The top is a saddle that was converged on DFT's forces, with a negative curvature along its mode. DFT relaxations from its two sides gave the structures before and after it. Those could stop at 0.05 eV/Å, so either may be a shelf and no true minimum.", "top_above_the_reactants_eV": {"rev-vdW-DF2": 1.66, "r²SCAN+rVV10": 1.64, "optB88-vdW": 1.67, "RPBE": 1.72, "range": "0.08 eV, 5% of their mean size (0.03 eV without RPBE)"}, "reaction_energy_eV": {"rev-vdW-DF2": 0.59, "r²SCAN+rVV10": 0.45, "optB88-vdW": 0.71, "RPBE": 0.73, "range": "0.28 eV, 45% of their mean size (0.26 eV without RPBE)", "signs": "agree"}, "rates": {"about": "By transition-state theory, at kT/h over the highest in free energy of the top and the two sides, with no tunnelling, diffusion or count of equivalent paths. Where two fragments meet, a constant is per site, and is to be multiplied by both coverages. The adsorbate's atoms vibrate harmonically on a rigid slab, with imaginary modes and those under 50 cm⁻¹ raised to that, which understates the entropy of what is loosely bound.", "°C": [200, 300, 400], "forward": {"rev-vdW-DF2_zero_point_change_to_the_top_eV": -0.06, "rev-vdW-DF2_prefactor_over_the_top_at_300_°C_per_s": "1.3e+12", "log10_rate_constant_per_s": {"rev-vdW-DF2": [-4.9, -1.9, 0.2], "r²SCAN+rVV10": [-4.8, -1.8, 0.3], "optB88-vdW": [-5.1, -2.1, 0.1], "RPBE": [-5.6, -2.5, -0.3], "range": [0.8, 0.7, 0.6], "range_without_RPBE": [0.3, 0.3, 0.2]}}, "backward": {"rev-vdW-DF2_zero_point_change_to_the_top_eV": 0.0, "rev-vdW-DF2_prefactor_over_the_top_at_300_°C_per_s": "1.0e+13", "log10_rate_constant_per_s": {"rev-vdW-DF2": [1.6, 3.6, 5.0], "r²SCAN+rVV10": [0.3, 2.5, 4.1], "optB88-vdW": [2.7, 4.6, 5.8], "RPBE": [2.5, 4.4, 5.7], "range": [2.4, 2.1, 1.7], "range_without_RPBE": [2.4, 2.1, 1.7]}}}, "in_rev-vdW-DF2": {"apart": {"CCHCHCHC*": "C to 3 Ir (×2)", "C*": "C to 3 Ir", "CHCHCHC*": "C to 3 Ir; C to 1 Ir (×2); C to 2 Ir"}, "along_the_path": {"before": {"eV_against_the_top_on_the_structures_mesh": -1.66, "parting_C6–C8_Å": 1.42, "bonded": "C to 3 Ir (×2)"}, "top": {"eV_against_the_top_on_the_structures_mesh": 0.0, "parting_C6–C8_Å": 2.58, "bonded": "C to 3 Ir (×2); C to 1 Ir (×2)"}, "after": {"eV_against_the_top_on_the_structures_mesh": -0.27, "parting_C6–C8_Å": 3.0, "bonded": "C to 3 Ir (×2); C to 1 Ir (×2); C to 2 Ir"}}, "at_the_top": {"bonds_to_the_slab_Å": {"C1–Ir(s)": [2.0, 2.02, 2.07], "C2–Ir(s)": [2.25], "C6–Ir(s)": [2.05], "C8–Ir(s)": [1.88, 1.95, 2.0]}, "own_bonds_Å": {"C1–C2": 1.43, "C2–H3": 1.1, "C2–C4": 1.46, "C4–H5": 1.1, "C4–C6": 1.36, "C6–H7": 1.09}, "bader_charge_e": -0.82, "bader_charges_e": {"C1": -0.37, "C2": -0.05, "H3": 0.07, "C4": 0.0, "H5": 0.04, "C6": -0.15, "H7": 0.06, "C8": -0.41}, "work_function_eV": {"clean": 5.75, "with_it": 5.1}, "d_band_centre_of_the_bonded_atoms_when_clean_eV": -2.13, "largest_move_of_a_slab_atom_Å": 0.27, "wavenumbers_cm-1": "30i 209 246 360 382 444 487 506 534 581 657 674 752 871 892 945 1127 1186 1266 1330 1474 3018 3031 3053", "structure_Å": "C1 0.00 0.00 1.31; C2 -0.97 -0.55 2.22; H3 -1.59 0.20 2.73; C4 -0.99 -1.88 2.80; H5 -1.37 -1.94 3.83; C6 -0.70 -3.05 2.17; H7 -0.77 -3.98 2.74; C8 1.60 -2.46 1.16; Ir(s) 1.46 -0.79 0.17; Ir(s) 0.05 1.60 0.11; Ir(s) -1.41 -0.79 0.02; Ir(s) 0.00 -3.24 0.25; Ir(s) 2.90 -3.25 0.06"}}, "run_times": ["a search for a fragment's poses with the learned potential PET-MAD (104 atoms): 432 s on 16 vCPUs (AMD EPYC).", "a search for a step's saddles with the learned potential PET-MAD (104 atoms): 540 s on 16 vCPUs (AMD EPYC).", "rev-vdW-DF2 search for a saddle and its ends in our DFT code, with the learned potential PET-MAD choosing the steps (104 atoms): 805 s on 16 vCPUs (AMD EPYC).", "rev-vdW-DF2 relaxation of a slab in our DFT code (96 atoms): 58 s on 16 vCPUs (AMD EPYC).", "rev-vdW-DF2 single point on a slab in our DFT code, with a search for lower electronic states, 3 runs (96 to 104 atoms): 30 to 548 s each on 16 vCPUs (AMD EPYC).", "r²SCAN+rVV10 single point on a slab in our DFT code, with a search for lower electronic states, 2 runs (96 to 104 atoms): 198 to 206 s each on 16 vCPUs (AMD EPYC).", "optB88-vdW single point on a slab in our DFT code, with a search for lower electronic states, 2 runs (96 to 104 atoms): 52 to 68 s each on 16 vCPUs (AMD EPYC).", "RPBE single point on a slab in our DFT code, with a search for lower electronic states, 2 runs (96 to 104 atoms): 39 to 64 s each on 16 vCPUs (AMD EPYC).", "searches for saddles and their ends with a learned potential, and not DFT (104 atoms): 35 s on one shared H100.", "rev-vdW-DF2 force constants of an adsorbate by finite differences in our DFT code, 2 runs (104 atoms): 513 to 515 s each on 16 vCPUs (AMD EPYC)."]}